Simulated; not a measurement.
{"formula": "Ba3SnN", "space_group": "Pm-3m", "property": "optical response and colour of a metal", "method": {"name": "r²SCAN+rVV10", "program": "dft", "known_error": "In our tests on 21 metals, its reflectance near 633 nm missed the measured one by 4 percentage points in the median, but by 19 to 28 in copper, TiN and AuAl₂, and in an earlier test by 38 in VN."}, "notes": ["The spectrum is that of independent particles, without local fields or spin–orbit coupling. The free electrons' damping isn't calculated, but taken as 0.1 eV. The transitions between bands are smeared by 0.1 eV, and their lifetimes, which would smooth peaks and dips, are left out.", "A reflectance is a flat surface's at normal incidence, and the colour is that of its mirror reflection in daylight. They and ε are means over polarisations. The film is free-standing and has that mean ε, and the sunlight is AM1.5G. The sphere is far smaller than the wavelength, and a value for a range is a mean over photon energy.", "These are the figures of the magnetic order that is given, and can change much with that order. The plasma energy and colour can be far off if the moments are false.", "The lowest plasmon is taken as the first energy at which ε₁ rises through zero with an ε₂ under 2, or under 5 if that zero is sharp. The strongest peak of energy loss can lie far higher."], "caution": "The crystal's structure or ground state is in some doubt; see the notes after the results.", "structure": {"cell": {"a": 5.499}, "sites": [["Ba", "3c", 0, 0.5, 0.5], ["Sn", "1a", 0, 0, 0], ["N", "1b", 0.5, 0.5, 0.5]], "relaxed_in": "r²SCAN+rVV10", "starting_structure": "a calculated one from the Alexandria database"}, "values": {"unscreened_plasma_energy_of_free_electrons_eV": 2.9, "lowest_plasmon_eV": 1.13, "interband_onset_eV": null, "width_of_clear_window_above_plasmon_eV": 0.0, "reflectance_percent": {"450 nm": 32, "550 nm": 30, "633 nm": 29, "650 nm": 29}, "permittivity_at_633_nm": {"ε1": 6.1, "ε2": 6.5}, "interband_ε2": {"0.5 eV": 9.2, "0.75 eV": 4.3, "1 eV": 1.7, "1.25 eV": 2.1, "1.5 eV": 3.6, "2 eV": 6.5, "3 eV": 8.0, "5 eV": 5.7}, "colour_CIELAB": {"L*": 62, "a*": 0, "b*": -3, "C*": 3}, "sunlight_absorbed_by_an_opaque_piece_percent": 65, "daylight_through_a_10_nm_film_percent": 50, "absorption_of_a_small_sphere_in_water_um2_per_um3": {"400 to 700 nm": 15, "700 to 1350 nm": 13}, "mean_interband_ε2_from_800_to_2500_nm": 3.5}, "ground_state": {"method": "r²SCAN+rVV10", "program": "dft", "energy_above_hull_meV_per_atom": 68, "magnetic_order": "ferromagnetic", "kind_of_order_is_decided_in_this_method": false}, "notes_on_the_results": {"notes": ["With the transitions between bands, the lowest plasmon lies at 1.13 eV, where the mean ε₁ rises through zero and ε₂, with the free electrons' part, is 2.2. With such a loss a zero counts only if its width is under a fifth of its energy, and this one's width is 0.19 eV, which depends on the assumed damping.", "Up to 8 eV, the mean ε₂ of the transitions between bands has local peaks of 8.1 at 3.1 eV and 4.1 at 6.7 eV. It is already over 1 at 0.3 eV, the lowest energy that is looked at, so no onset is given. It is over 1 at the plasmon, so no clear window, in which it would stay under 1, opens there.", "Between 0.5 and 5 eV, a small sphere of it in water absorbs with its most prominent peak at 1.02 eV, where its cross-section for each volume is 43 μm² per μm³ and ε is −3.1 + 2.4i. By 5 eV that cross-section has risen further, to 79. The sphere's plasmon needs ε₁ near −3.5 and a small ε₂.", "The remaining notes are on the crystal's structure and ground state.", "Another structure of this formula, one from Alexandria in space group P6_3/mmc, lies 54 meV per atom below the crystal.", "The magnetic order is undecided, since the lowest states are too close to rank with confidence. DFT often gives a metal weak moments that the real one lacks, so this one's may not be real."]}, "run_times": {"this_property": ["r²SCAN+rVV10 single point with independent-particle optics (5 atoms, 864 k-points, 85 bands, k·p interpolation between the k-points, spin-polarised): 1.8 min on 4 vCPUs (Intel Xeon)."]}}